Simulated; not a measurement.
{"subject": "Diffusion of one Cu adatom on two layers of pseudomorphic Pd on W(110)", "series": ["Adatoms on two layers of pseudomorphic Pd on W(110), in which the adatom changes", "Cu adatoms on W(110), with a pseudomorphic cap beneath them, in which the cap changes"], "substrate": "The cell has Pd₃₂W₄₈ and one adatom, in 10.95 × 10.95 Å at 109°, and is 24.4 Å high. It was cut from the bcc crystal (a = 3.162 Å in r²SCAN+rVV10), with close-packed rows along x, and its lowest 32 atoms are held. The added element's arrangement is a chosen model, begun on the sites that continue the metal's own stacking, and wasn't compared with others, such as mixed, clustered or misfitted ones. The clean slab was relaxed in each semilocal method, also from one random shake, after which it distorted by up to 0.73 Å in r²SCAN+rVV10 (which lowers the cell by 0.82 eV). Each method keeps its own lowest structure, and the others' began from r²SCAN+rVV10's. No other reconstruction was tried, whatever the real face does.", "method": {"r²SCAN+rVV10": "Plane-wave PAW in the DFT code, with a cutoff of 450 eV (the middle of a smooth one), 3 × 3 k-points centred on Γ, Gaussian smearing of 0.15 eV extrapolated to zero, and a dipole correction. Sites and saddles were run without spin, unless a test of each found a lower magnetic state. Each site and saddle is converged to 0.03 eV/Å on DFT's own forces, and each saddle's DFT curvature along its path is negative or nearly zero, unless a doubt says otherwise. Forces had an SCF tolerance of 1e-6 eV an atom, which is looser than the default. Each energy had the default, and the program's search for lower electronic states.", "PBEsol": "Converged in the same way at its own lattice constant (-0.2%), with a cutoff of 420 eV. Its points began at r²SCAN+rVV10's, and it had no search of its own for other sites or paths.", "RPBE": "Converged in the same way at its own lattice constant (+1.1%), with a cutoff of 420 eV. Its points began at r²SCAN+rVV10's, and it had no search of its own for other sites or paths.", "search": "The learned potential PET-MAD-S v1.6.0, corrected to this case's 46 r²SCAN+rVV10 points, proposed the structures. From 9 unlike places it found 2 sites and traced 4 paths between sites, and 6 exchanges with one surface atom, of which DFT followed the lowest if it came within about 0.6 eV of the hops. Every energy here is DFT's, but which sites a saddle joins, and the stability of each point in other directions, rest on that corrected potential.", "left_out": "The energies have no zero-point or thermal part, and no spin–orbit coupling. The cell is neutral, and the surface has no defects but those named."}, "known_errors": ["No measurement on a strained, capped, alloyed or partly covered metal was compared. Against 87 measured barriers on flat faces, mostly of metals, r²SCAN+rVV10's median error is 26% (0.08 eV), more often too high than too low, which misses our mark of 20%. Between cases that share an adatom or a substrate and differ by over 0.1 eV, it has the right order in 169 of 186 pairs, with a mean error of 47% of the mean difference. The measurements have errors too, and those of different laboratories sometimes differ severalfold. On the 67 that all three have, the median errors are 25% in r²SCAN+rVV10, 26% in PBEsol and 19% in RPBE.", "Against 26 measured adsorption energies of metal atoms, nearly all on metals, r²SCAN+rVV10's median error is 26% (0.53 eV; always guessing the measured median gives 15%), and it binds too strongly in 21. That misses our mark of 10%.", "A harder search from other starts, begun on another potential, was made for 24 random cases of this sort. It changed none of 31 barriers by over 0.03 eV, and 2 more had a value in only one of the searches. Rearranged structures are only met by chance, and it met one over 0.1 eV below the usual search's lowest in 1 of those cases. In one its lowest site was 1.6 eV (20%) higher.", "In 15 random cases on flat metals, two more layers with a finer k-mesh and more vacuum changed barriers by a mean of 0.01 eV (2% of their mean size) and at most 0.03 eV, and adsorption energies by a mean of 0.04 eV (1% or less of their mean size) and at most 0.14 eV. In 1 case the larger cell gave no barrier. In one more the two cells' lowest sites were unlike structures, 2.8 eV apart.", "In 11 random cases on flat metals, a wider cell changed barriers by a mean of 0.01 eV (3% of their mean size) and at most 0.07 eV, and adsorption energies by a mean of 0.04 eV (1% of their mean size) and at most 0.11 eV. In one more the two cells' lowest sites were unlike structures, 1.1 eV apart."], "meanings": "An adsorption energy is from the clean slab and the free atom, and is negative where the atom binds. A barrier for hopping is the highest saddle on the lowest route that was found from the adatom's lowest site to a copy of it, less that site's energy. A structure counts as rearranged, and not as a site, if an atom of the slab has left its place, or if the adatom lies over 2 Å below where it would touch the slab from above (by covalent radii).", "doubts": ["Some of these results are doubtful; see the notes after them."], "energies_eV": {"barrier for hopping, in the easiest direction": {"r²SCAN+rVV10": 0.499, "PBEsol": 0.538, "RPBE": 0.408}, "adsorption energy": {"r²SCAN+rVV10": -3.6, "PBEsol": -3.588, "RPBE": -2.635}}, "not_found": ["The barrier for exchange with a surface atom isn't given in r²SCAN+rVV10, PBEsol and RPBE, as r²SCAN+rVV10's lowest route slides a whole endless row of the surface, which only so small a cell allows. That route's top lies 0.77, 0.81 and 0.98 eV above the site."], "agreement_between_methods": ["The barrier for hopping spans 0.130 eV among these 3 methods, or 27% of their mean size.", "The adsorption energy spans 0.965 eV among these 3 methods, or 29% of their mean size.", "They agree on the sign of each energy that more than one of them gives."], "rates_per_second": {"about": "At 25, 100, 250 and 400 °C, for crossing one copy of that saddle from the site that its barrier counts from, by transition-state theory with no tunnelling or recrossing. Every method takes r²SCAN+rVV10's prefactors, which treat the adatom alone, on a held slab, as a quantum harmonic oscillator. The prefactors haven't been checked against measurements, and an error of 0.1 eV in a barrier changes a rate 49-fold at 25 °C and 5.6-fold at 400 °C.", "hopping, in the easiest direction": {"prefactor": "3.7e12, 3.7e12, 3.7e12, 3.6e12 (from vibrations of 3.7, 4.9 and 5.0 THz at the site, and 4.3 and 5.8 THz across the saddle)", "r²SCAN+rVV10": "1.4e4, 6.7e5, 5.7e7, 6.7e8", "PBEsol": "3.0e3, 2.0e5, 2.4e7, 3.4e8", "RPBE": "4.7e5, 1.1e7, 4.3e8, 3.2e9", "fastest_over_slowest": "1.6e2, 57, 18, 9.4"}}, "routes_in_r²SCAN+rVV10": {"barrier for hopping, in the easiest direction": "Routes of this height span the whole plane. On the corrected potential one of them has 1 move, of 2.7 Å, and advances by (-2.7, 0.0) Å."}, "sites_and_saddles_in_r²SCAN+rVV10": {"lowest site": {"place": "a long bridge (the lattice's own site)", "nearest_neighbours_A": "2 Pd at 2.43, 1 Pd at 2.53, 1 Pd at 2.54", "height_over_the_clean_slab's_outermost_atom_A": 1.49, "most_displaced_atom_of_the_slab": "Pd, by 0.39 Å", "adatom's_Bader_charge_e": 0.24, "adatom's_Hirshfeld_moment_muB": 0.0, "change_in_the_work_function_eV": -0.23, "atoms_around_the_adatom_A": "Cu 0.00 0.00 0.00; Pd -1.17 -1.51 -1.51; Pd 1.17 1.55 -1.47; Pd -1.66 1.30 -1.41; Pd 1.63 -1.24 -1.50; Pd -0.22 0.20 -3.58"}, "saddle of the hop": {"energy_over_the_lowest_site_eV": 0.499, "place": "a short bridge", "nearest_neighbours_A": "1 Pd at 2.38, 1 Pd at 2.39", "height_over_the_clean_slab's_outermost_atom_A": 1.77, "most_displaced_atom_of_the_slab": "Pd, by 0.24 Å", "adatom's_Bader_charge_e": 0.25, "adatom's_Hirshfeld_moment_muB": 0.0, "change_in_the_work_function_eV": -0.38, "adatom's_rough_share_of_the_motion_along_the_path": 0.93, "atoms_around_the_adatom_A": "Cu 0.00 0.00 0.00; Pd -0.59 1.34 -1.88; Pd 0.66 -1.42 -1.81; Pd -2.07 -1.28 -1.68; Pd 2.16 1.10 -1.70; Pd -3.29 1.19 -1.77; Pd 3.38 -1.37 -1.73; Pd 1.15 0.13 -3.99"}, "saddle of the exchange, whose barrier isn't given": {"energy_over_the_lowest_site_eV": 0.765, "nearest_neighbours_A": "1 Pd at 2.30, 1 Pd at 2.36, 1 Pd at 2.42, 1 Pd at 2.44, 1 Pd at 2.48", "height_over_the_clean_slab's_outermost_atom_A": 0.09, "most_displaced_atom_of_the_slab": "Pd, by 1.62 Å, with its neighbours 1 Cu at 2.30, 1 Pd at 2.49, 1 Pd at 2.55, 1 Pd at 2.58 Å", "adatom's_Bader_charge_e": 0.19, "adatom's_Hirshfeld_moment_muB": 0.0, "change_in_the_work_function_eV": -0.03, "adatom's_rough_share_of_the_motion_along_the_path": 0.13, "atoms_around_the_adatom_A": "Cu 0.00 0.00 0.00; Pd -1.26 -1.84 0.54; Pd -1.24 2.01 0.01; Pd 1.75 1.67 -0.04; Pd 2.13 -1.19 -0.06; Pd 0.89 -0.08 -2.31; Pd -1.89 -0.05 -2.11; Pd 0.03 2.50 -2.28; Pd -0.98 -2.64 -2.22; Pd 0.52 -3.55 -0.08; Pd -3.65 -1.43 -0.04; Pd 1.80 -2.68 -2.31; Pd -3.81 1.24 -0.11; Pd 0.60 4.12 -0.06"}, "end of the exchange": {"nearest_neighbours_A": "1 Pd at 2.42, 1 Pd at 2.49, 1 Pd at 2.61, 1 Pd at 2.63, 1 Pd at 2.79, 1 Pd at 2.80, 2 Pd at 2.82, 1 Pd at 2.88", "height_over_the_clean_slab's_outermost_atom_A": -0.12, "most_displaced_atom_of_the_slab": "Pd, by 2.16 Å, with its neighbours 1 Cu at 2.42, 1 Pd at 2.60, 1 Pd at 2.64, 1 Pd at 2.65 Å", "place": "in the place of the atom that it pushed out", "adatom's_Bader_charge_e": 0.21, "adatom's_Hirshfeld_moment_muB": 0.0, "change_in_the_work_function_eV": -0.26, "atoms_around_the_adatom_A": "Cu 0.00 0.00 0.00; Pd -0.95 -1.44 1.70; Pd 1.06 0.84 -2.10; Pd -1.06 2.38 0.14; Pd 2.61 -0.33 0.11; Pd -0.87 -1.75 -1.99; Pd -1.72 0.85 -2.04; Pd 1.68 2.26 0.12; Pd -2.79 -0.40 0.11; Pd 0.71 -2.79 0.14; Pd 1.88 -1.77 -2.08; Pd -2.12 -3.14 0.12; Pd 0.08 3.39 -2.09; W -0.31 -0.22 -4.14"}}, "clean_surface": {"work_function_eV": {"r²SCAN+rVV10": 5.3, "PBEsol": 5.34, "RPBE": 5.05}, "top_layer's_d_band_centre_from_the_Fermi_level_eV": {"r²SCAN+rVV10": {"Pd": -1.64}}}, "free_atom": {"moment_muB": {"r²SCAN+rVV10": 1.0, "PBEsol": 1.0, "RPBE": 1.0}}, "notes_on_the_results": {"doubts": ["At the saddle of the exchange an atom far from the adatom has moved by 0.8 Å, so its energy probably depends on the cell's size."]}, "run_times": ["r²SCAN+rVV10 relaxation of a bulk metal in the DFT code (1 atoms): 9 s on 8 vCPUs (AMD EPYC).", "r²SCAN+rVV10 relaxation of a clean slab (80 atoms): 687 s on 16 vCPUs (AMD EPYC).", "search for sites and paths on the learned potential PET-MAD-S v1.6.0 (81 atoms): 566 s on 8 vCPUs (Intel Xeon).", "r²SCAN+rVV10 single points that steer the search in the DFT code, 9 runs (81 atoms): 67 to 836 s each on 16 vCPUs (AMD EPYC, AMD EPYC 9755, Intel Xeon).", "search for sites and paths on the learned potential PET-MAD-S v1.6.0, corrected to the DFT points so far, 6 runs (81 atoms): 306 to 1,096 s each on 8 vCPUs (AMD EPYC, Intel Xeon).", "r²SCAN+rVV10 points that settle a minimum, and its search for lower states, in the DFT code, 4 runs (81 atoms): 633 to 2,284 s each on 16 vCPUs (AMD EPYC, Intel Xeon).", "r²SCAN+rVV10 points that settle a saddle, and its search for lower states, in the DFT code, 5 runs (81 atoms): 708 to 2,374 s each on 16 vCPUs (AMD EPYC, AMD EPYC 9R45, Intel Xeon).", "r²SCAN+rVV10 single point of a clean slab, with the search for lower states, in the DFT code (80 atoms): 853 s on 16 vCPUs (Intel Xeon).", "r²SCAN+rVV10 states of a free atom in the DFT code (1 atoms): 31 s on 8 vCPUs (AMD EPYC).", "r²SCAN+rVV10 single points for the adatom's vibrations in the DFT code, 2 runs (81 atoms): 416 to 542 s each on 16 vCPUs (Intel Xeon).", "PBEsol relaxation of a bulk metal in the DFT code (1 atoms): 8 s on 8 vCPUs (AMD EPYC).", "PBEsol relaxation of a clean slab, 2 runs (80 atoms): 37 to 344 s each on 16 vCPUs (AMD EPYC).", "PBEsol single point of a clean slab, with the search for lower states, in the DFT code (80 atoms): 393 s on 16 vCPUs (Intel Xeon).", "PBEsol states of a free atom in the DFT code (1 atoms): 11 s on 8 vCPUs (AMD EPYC).", "PBEsol points that settle a minimum, and its search for lower states, in the DFT code (81 atoms): 689 s on 16 vCPUs (Intel Xeon).", "PBEsol points that settle a saddle, and its search for lower states, in the DFT code, 2 runs (81 atoms): 360 to 362 s each on 16 vCPUs (AMD EPYC, Intel Xeon).", "RPBE relaxation of a bulk metal in the DFT code (1 atoms): 7 s on 8 vCPUs (AMD EPYC).", "RPBE relaxation of a clean slab, 2 runs (80 atoms): 62 to 407 s each on 16 vCPUs (AMD EPYC).", "RPBE single point of a clean slab, with the search for lower states, in the DFT code (80 atoms): 805 s on 16 vCPUs (AMD EPYC 9755).", "RPBE states of a free atom in the DFT code (1 atoms): 11 s on 8 vCPUs (AMD EPYC).", "RPBE points that settle a minimum, and its search for lower states, in the DFT code (81 atoms): 562 s on 16 vCPUs (Intel Xeon 6975P-C).", "RPBE points that settle a saddle, and its search for lower states, in the DFT code, 2 runs (81 atoms): 469 to 683 s each on 16 vCPUs (AMD EPYC, Intel Xeon)."]}